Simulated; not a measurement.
{"formula": "Cu8Ge2Si", "space_group": "Immm", "property": "electric field gradients and quadrupole couplings", "method": {"name": "r²SCAN", "program": "dft", "known_error": "In our tests on 74 crystals, 83 quadrupole couplings of various elements lay typically 10% from the measured ones, and within 25% four times in five, though small ones can be far off."}, "notes": ["The gradients are for atoms at rest. Vzz is the tensor's principal value of largest size. A coupling is the size of eQVzz/h, for the isotope's tabulated quadrupole moment Q (Stone, IAEA, INDC(NDS)-0833, 2021). A site's number counts its element's sites in the structure's order."], "caution": "Some of these results are doubtful; see the notes after them.", "structure": {"cell": {"a": 3.955, "b": 6.05, "c": 11.648}, "sites": [["Cu", "4g", 0, 0.2631, 0], ["Cu", "4i", 0, 0, 0.1694], ["Cu", "8l", 0, 0.2301, 0.3537], ["Ge", "4j", 0.5, 0, 0.3218], ["Si", "2b", 0, 0.5, 0.5]], "relaxed_in": "r²SCAN", "starting_structure": "a calculated one from the Alexandria database"}, "values": {"sites": {"Cu1": {"Vzz_1e21_V_per_m2": 1.5, "asymmetry": 0.07, "Vzz_axis": "along b", "isotope": "63Cu", "quadrupole_coupling_size_MHz": 7.95, "highest_NQR_line_MHz": 3.98}, "Cu2": {"Vzz_1e21_V_per_m2": 0.52, "asymmetry": 0.91, "Vzz_axis": "along a", "isotope": "63Cu", "quadrupole_coupling_size_MHz": 2.78, "highest_NQR_line_MHz": 1.57}, "Cu3": {"Vzz_1e21_V_per_m2": 1.06, "asymmetry": 0.44, "Vzz_axis": "at 59° to its shortest bond (to Si)", "isotope": "63Cu", "quadrupole_coupling_size_MHz": 5.62, "highest_NQR_line_MHz": 2.9}, "Ge": {"Vzz_1e21_V_per_m2": 5.54, "asymmetry": 0.56, "isotope": "73Ge", "quadrupole_coupling_size_MHz": 26.3, "highest_NQR_line_MHz": 4.27}, "Si": {"Vzz_1e21_V_per_m2": -3.36, "asymmetry": 0.2}}}, "ground_state": {"method": "r²SCAN", "program": "dft", "energy_above_hull_meV_per_atom": 63, "magnetic_order": "none"}, "notes_on_the_results": {"notes": ["At Cu2, a coarser mesh of k-points changes the gradient by 15%.", "By Löwdin's projections, Cu1's d orbitals hold 9.75 electrons, and dxy + dx²−y² − (dxz + dyz)/2 − dz² is −0.01, with z along the axis of Vzz; Cu2's d orbitals hold 9.76 electrons, and dxy + dx²−y² − (dxz + dyz)/2 − dz² is +0.02, with z along the axis of Vzz; Cu3's d orbitals hold 9.74 electrons, and dxy + dx²−y² − (dxz + dyz)/2 − dz² is −0.01, with z along the axis of Vzz. These counts move charge from anions to cations, so they compare only between sites with like neighbours, and to about 0.03 electron. A positive imbalance makes Vzz more positive, but uneven p orbitals, which aren't counted, often outweigh it.", "At Ge and Si, a coarser mesh of k-points may change the gradient by up to a quarter, or by 0.04 × 10²¹ V/m² where it is small.", "Where the asymmetry is near 1, Vzz's sign and axis say little."]}, "run_times": {"this_property": ["r²SCAN single point with electric field gradients (11 atoms, 1,536 k-points): 21 s on 16 vCPUs (Intel Xeon).", "r²SCAN single point with electric field gradients (11 atoms, 648 k-points): 33 s on 4 vCPUs (AMD EPYC).", "r²SCAN single point (11 atoms, 648 k-points): 38 s on 4 vCPUs (Intel Xeon).", "Together these used 10 vCPU-minutes."]}}